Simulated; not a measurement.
{"material": "amorphous SiO₂/largely crystalline HfO₂ with an oxide layer of 75% Pa and 25% Eu", "family": "dipole layers between amorphous silica and largely crystalline hafnia", "design": {"dopant": "Pa", "codopant": "Eu", "share": 25}, "added_cations_1e14_per_cm2": {"Eu": 1.81, "Pa": 5.44}, "method": "Learned potentials made this structure. NEP89 quenched the two films, and PET-MAD relaxed them, and then, with every mass set to 25 u, melted the middle of the stack at 5000 K, held it at 3200 K for 4.5 ps, cooled it to 1400 K in 9 ps and then to 100 K, and relaxed it. r²SCAN in VASP at 420 eV (PAW, Γ point, dipole correction) then relaxed it for up to 12 steps, towards 0.12 eV/Å. Atoms tagged 0 stayed where the potentials put them, and those tagged 2 moved as one body. A threshold shift is the vacuum step of a blank, which is the same stack with a layer of HfO₂, less this stack's. The learned potential is poor for open 4f shells, so it melted Y in place of Eu, and only the DFT relaxation tells the two apart. There Eu is trivalent, with its 4f electrons held in the core, so their levels are left out of the gap. Our DFT code has no PAW file of Eu, Gd or Yb with 4f in the core, so VASP calculated these cells. The undoped ones are our DFT code's.", "check_against_measurements": "This method missed its check: for six elements, differences between mean shifts were 0.32 V off, where 0.25 was allowed and predicting no change gives 0.44. That supports a large change's direction, and not its size. The other quantities are unchecked. No measured shift was compared for Eu. No measured shift was compared for Pa.", "limits": "There is no silicon channel, gate metal or fixed charge, and the layer was put at the interface by hand. The potentials have no explicit long-range electrostatics. PET-MAD's energies favour large dipoles more than r²SCAN's do, so it probably exaggerates differences between layers. The slab's free faces can set its gap. The melt's height is fixed by an assumed volume for each oxide, which the added thickness mostly repeats.", "note": "This is one small glass. Its step scatters from glass to glass by 0.6 to 1.2 V, depending on the layer, so only the mean of many is a prediction. A state's shares are of its weight inside VASP's PAW spheres, and another division would give other shares.", "zero_of_the_shifts": "The blank only adds HfO₂ to HfO₂, which should shift nothing, yet its vacuum step lies 0.26 ± 0.05 V from that of the stack with no layer, for an unknown cause. So the zero of these shifts is unsure by about that much, and those from the blank were mostly more negative than the measured ones.", "threshold_shift_of_all_cells_V": {"mean": -0.34, "standard_error": 0.055, "cells": 128, "mean_from_the_stack_with_no_layer": -0.075}, "r2SCAN": {"vacuum_step_hafnia_less_silica_eV": -0.341, "slab_gap_eV": 2.457, "highest_filled_state_shares": {"O": 0.95, "Si": 0.0, "Hf": 0.05, "Eu": 0.0, "Pa": 0.0}, "lowest_empty_state_shares": {"O": 0.01, "Si": 0.0, "Hf": 0.0, "Eu": 0.0, "Pa": 0.98}, "threshold_shift_V": -1.047, "largest_force_left_eV_per_angstrom": 0.497, "dopants": {"Eu": {"effective_coordination_number": 5.55, "oxygen_bond_angstrom": 2.332, "share_of_its_oxygens_on_Si": 0.25, "share_of_its_oxygens_on_Hf": 0.67}, "Pa": {"effective_coordination_number": 4.97, "oxygen_bond_angstrom": 2.154, "share_of_its_oxygens_on_Si": 0.26, "share_of_its_oxygens_on_Hf": 0.63}}, "Si_O_Si_bridges": 43, "oxygens_on_one_Si": 10, "O_O_bonds": 0}, "structure_from_the_learned_potentials": {"cell_angstrom": [10.5, 10.5, 29.0], "elements": "O O O Si O O Si Si O O O O O O Si O O Si Si O O O Si O O Si Si Si Si O O O Si Si O O O O O O O O O Si O Si O O O O O O Si Si Si O Si O Si O Si O O Si O Si Si O O O O O O O Hf O O O Hf O O O Hf O O O O Hf Hf Hf O Hf Hf Hf O Hf Hf O Hf O Hf Hf O O O Hf Hf O O O O O Hf O O O Hf O O O Hf Hf O Hf O Hf Hf O O O O O O O O O Hf O O O O O O O Eu O O O O O O O O Pa O Pa O Pa O O Eu O O Pa O Pa O Pa O O", "tags": "00101011101100111000011000001111010101111000110011001100011111110000110021212221121112122211212111211121221221111212221222212111111222112222121211111111111111111111111111", "positions_angstrom": [[1.993, 1.491, 8.61], [4.124, 2.274, 7.213], [8.468, 5.13, 13.573], [9.264, 4.665, 5.688], [8.559, 9.07, 9.986], [5.684, 2.677, 5.181], [4.503, 9.908, 9.306], [3.496, 4.683, 10.56], [5.745, 0.257, 9.92], [8.797, 4.752, 7.243], [9.994, 5.12, 11.435], [0.473, 5.616, 9.115], [2.145, 7.383, 7.673], [10.11, 0.345, 8.365], [6.381, 4.497, 10.422], [9.039, 7.386, 12.074], [3.527, 3.474, 9.486], [0.971, 0.713, 7.602], [4.201, 2.12, 5.607], [4.209, 0.537, 5.245], [8.827, 8.846, 5.698], [6.978, 1.136, 12.161], [8.668, 10.369, 8.964], [0.707, 1.694, 6.319], [6.186, 9.282, 5.678], [2.077, 8.446, 6.44], [9.853, 7.606, 6.008], [4.667, 9.713, 6.066], [1.574, 3.064, 11.844], [9.428, 9.96, 12.222], [7.424, 5.42, 11.225], [6.646, 4.727, 8.827], [0.854, 7.152, 8.637], [3.004, 0.239, 11.864], [7.365, 2.613, 7.312], [4.995, 4.993, 11.074], [4.688, 10.034, 7.654], [5.849, 2.76, 14.771], [4.305, 1.336, 20.299], [1.416, 7.957, 9.981], [0.58, 2.955, 13.121], [10.065, 7.369, 7.634], [2.804, 2.816, 5.034], [7.881, 3.848, 8.23], [2.506, 1.768, 11.875], [6.761, 1.342, 10.605], [1.689, 9.894, 7.045], [1.978, 3.761, 7.311], [0.796, 3.22, 10.416], [4.288, 8.304, 9.608], [3.549, 8.567, 5.765], [7.71, 10.076, 7.701], [7.791, 5.576, 15.004], [10.304, 4.436, 10.003], [2.926, 2.761, 8.18], [8.186, 3.61, 5.015], [1.425, 3.113, 5.926], [3.265, 10.408, 10.275], [8.417, 8.849, 11.614], [6.947, 8.911, 12.326], [3.027, 7.554, 10.35], [6.342, 2.89, 10.479], [3.158, 7.551, 11.974], [8.709, 5.766, 12.128], [9.304, 6.249, 5.272], [7.235, 2.443, 5.69], [7.643, 9.903, 6.091], [7.726, 0.898, 5.399], [8.975, 3.687, 9.431], [4.333, 0.028, 12.764], [0.268, 4.088, 5.355], [0.856, 7.983, 5.456], [8.276, 4.907, 23.932], [3.948, 8.58, 20.315], [1.732, 3.154, 23.556], [9.474, 4.957, 20.339], [8.274, 1.408, 23.928], [0.26, 10.156, 22.171], [9.646, 8.405, 22.457], [2.214, 6.639, 18.577], [6.536, 9.95, 18.738], [0.258, 3.157, 22.169], [2.592, 6.767, 16.463], [3.064, 6.028, 9.812], [9.384, 6.61, 18.331], [2.983, 10.162, 21.973], [4.302, 4.762, 20.336], [1.732, 10.155, 23.558], [1.732, 6.654, 23.552], [6.983, 6.655, 23.56], [9.512, 2.403, 15.374], [7.472, 2.185, 15.881], [4.398, 8.407, 22.455], [0.286, 1.292, 18.63], [3.026, 8.407, 23.924], [8.188, 10.257, 19.83], [8.018, 6.517, 19.854], [3.605, 5.681, 14.93], [6.979, 3.154, 23.557], [9.315, 10.414, 18.085], [5.658, 1.315, 18.629], [8.165, 3.199, 19.731], [0.584, 1.406, 23.984], [5.503, 9.016, 14.868], [3.027, 4.904, 23.923], [9.646, 1.405, 22.457], [6.212, 10.385, 13.503], [5.835, 8.409, 23.985], [5.508, 3.154, 22.167], [1.794, 1.553, 19.977], [9.532, 1.345, 20.293], [4.167, 5.302, 17.426], [2.922, 10.291, 19.767], [2.985, 6.657, 21.969], [1.634, 4.278, 19.667], [5.511, 6.657, 22.17], [4.394, 1.404, 22.457], [0.585, 4.908, 23.982], [6.239, 6.039, 14.73], [8.234, 10.156, 21.974], [6.982, 10.155, 23.557], [9.644, 4.906, 22.457], [8.277, 8.405, 23.93], [3.157, 3.14, 19.822], [0.586, 8.403, 23.983], [0.255, 5.051, 18.611], [5.66, 9.237, 16.941], [1.288, 0.982, 14.908], [1.741, 9.871, 12.494], [0.911, 7.861, 16.61], [7.196, 2.459, 17.834], [8.233, 6.655, 21.974], [0.261, 6.655, 22.163], [5.834, 4.905, 23.982], [7.051, 4.758, 19.525], [9.778, 3.272, 18.378], [4.397, 4.905, 22.453], [5.832, 1.405, 23.983], [2.98, 3.151, 21.97], [3.025, 1.407, 23.932], [1.34, 2.254, 17.153], [8.23, 3.159, 21.973], [4.106, 2.618, 17.976], [5.513, 10.156, 22.164], [3.029, 1.048, 16.514], [3.064, 3.0, 15.311], [7.534, 4.288, 15.966], [2.743, 8.076, 14.714], [4.111, 10.38, 18.106], [1.126, 5.076, 16.664], [6.208, 7.229, 19.261], [8.152, 1.136, 9.806], [5.769, 0.766, 16.461], [4.196, 6.703, 19.276], [8.879, 6.605, 15.569], [1.144, 7.933, 13.3], [4.193, 7.85, 17.149], [0.978, 3.414, 15.338], [10.18, 9.178, 14.681], [7.88, 0.525, 14.625], [4.63, 7.305, 13.805], [6.998, 1.541, 20.152], [0.857, 6.169, 13.886], [10.044, 0.64, 13.894], [2.584, 4.355, 11.86], [4.922, 4.233, 15.886], [8.927, 8.429, 20.288], [9.48, 8.293, 16.78], [7.49, 8.494, 16.773], [1.52, 10.181, 18.338]]}, "structure_after_r2SCAN": {"cell_angstrom": [10.5, 10.5, 29.0], "elements": "O O O Si O O Si Si O O O O O O Si O O Si Si O O O Si O O Si Si Si Si O O O Si Si O O O O O O O O O Si O Si O O O O O O Si Si Si O Si O Si O Si O O Si O Si Si O O O O O O O Hf O O O Hf O O O Hf O O O O Hf Hf Hf O Hf Hf Hf O Hf Hf O Hf O Hf Hf O O O Hf Hf O O O O O Hf O O O Hf O O O Hf Hf O Hf O Hf Hf O O O O O O O O O Hf O O O O O O O Eu O O O O O O O O Pa O Pa O Pa O O Eu O O Pa O Pa O Pa O O", "tags": "00101011101100111000011000001111010101111000110011001100011111110000110021212221121112122211212111211121221221111212221222212111111222112222121211111111111111111111111111", "positions_angstrom": [[1.993, 1.491, 8.61], [4.124, 2.274, 7.213], [8.622, 5.105, 13.472], [9.264, 4.665, 5.688], [8.459, 9.099, 10.015], [5.684, 2.677, 5.181], [4.546, 9.908, 9.298], [3.55, 4.728, 10.498], [5.752, 0.303, 9.895], [8.797, 4.752, 7.243], [10.062, 5.197, 11.334], [0.523, 5.596, 9.036], [2.145, 7.383, 7.673], [10.11, 0.345, 8.365], [6.418, 4.526, 10.417], [9.034, 7.443, 12.065], [3.573, 3.498, 9.45], [0.971, 0.713, 7.602], [4.201, 2.12, 5.607], [4.209, 0.537, 5.245], [8.827, 8.846, 5.698], [6.947, 1.137, 12.171], [8.654, 10.378, 8.979], [0.707, 1.694, 6.319], [6.186, 9.282, 5.678], [2.077, 8.446, 6.44], [9.853, 7.606, 6.008], [4.667, 9.713, 6.066], [1.663, 3.062, 11.7], [9.433, 10.047, 12.124], [7.461, 5.472, 11.19], [6.655, 4.74, 8.816], [0.854, 7.152, 8.637], [3.074, 0.251, 11.9], [7.365, 2.613, 7.312], [5.032, 5.05, 11.045], [4.688, 10.034, 7.654], [6.058, 2.59, 14.592], [4.594, 1.452, 20.006], [1.429, 7.963, 9.964], [0.641, 2.925, 12.943], [10.065, 7.369, 7.634], [2.804, 2.816, 5.034], [7.881, 3.848, 8.23], [2.632, 1.799, 11.746], [6.764, 1.36, 10.619], [1.689, 9.894, 7.045], [1.978, 3.761, 7.311], [0.847, 3.228, 10.303], [4.358, 8.288, 9.526], [3.549, 8.567, 5.765], [7.71, 10.076, 7.701], [7.94, 5.66, 14.856], [10.339, 4.443, 9.933], [2.926, 2.761, 8.18], [8.186, 3.61, 5.015], [1.425, 3.113, 5.926], [3.32, 10.32, 10.329], [8.352, 8.919, 11.672], [6.939, 9.0, 12.485], [3.066, 7.594, 10.265], [6.372, 2.922, 10.498], [3.219, 7.634, 11.88], [8.776, 5.818, 12.049], [9.304, 6.249, 5.272], [7.235, 2.443, 5.69], [7.643, 9.903, 6.091], [7.726, 0.898, 5.399], [8.991, 3.691, 9.418], [4.35, 0.103, 12.894], [0.268, 4.088, 5.355], [0.856, 7.983, 5.456], [8.543, 5.042, 23.641], [4.21, 8.677, 20.019], [1.998, 3.29, 23.265], [9.753, 5.136, 20.072], [8.54, 1.543, 23.637], [0.527, 10.291, 21.88], [9.913, 8.54, 22.166], [2.353, 6.697, 18.372], [6.887, 10.074, 18.565], [0.525, 3.292, 21.878], [2.816, 6.789, 16.226], [3.1, 6.059, 9.747], [9.576, 6.709, 18.069], [3.25, 10.298, 21.682], [4.559, 4.867, 20.051], [1.999, 10.291, 23.268], [1.999, 6.789, 23.261], [7.25, 6.79, 23.269], [9.758, 2.603, 15.193], [7.774, 2.293, 15.725], [4.665, 8.542, 22.164], [0.589, 1.52, 18.375], [3.293, 8.543, 23.634], [8.533, 10.425, 19.585], [8.22, 6.667, 19.57], [3.881, 5.77, 14.706], [7.246, 3.29, 23.266], [9.692, 10.58, 17.86], [5.995, 1.412, 18.384], [8.457, 3.344, 19.49], [0.85, 1.542, 23.694], [5.601, 9.166, 14.893], [3.294, 5.04, 23.632], [9.913, 1.541, 22.166], [6.253, 10.751, 13.782], [6.102, 8.544, 23.694], [5.775, 3.29, 21.876], [2.095, 1.643, 19.718], [9.834, 1.531, 20.032], [4.31, 5.36, 17.192], [3.241, 10.417, 19.484], [3.252, 6.792, 21.678], [1.898, 4.299, 19.408], [5.778, 6.792, 21.879], [4.66, 1.54, 22.166], [0.852, 5.043, 23.691], [6.424, 6.152, 14.515], [8.501, 10.291, 21.683], [7.248, 10.291, 23.266], [9.911, 5.041, 22.166], [8.544, 8.541, 23.639], [3.45, 3.233, 19.54], [0.852, 8.538, 23.692], [0.573, 5.263, 18.438], [5.94, 9.175, 16.944], [1.436, 1.097, 14.756], [1.738, 9.958, 12.493], [1.127, 7.857, 16.321], [7.53, 2.565, 17.651], [8.5, 6.791, 21.683], [0.528, 6.79, 21.872], [6.101, 5.041, 23.691], [7.302, 4.897, 19.384], [10.072, 3.44, 18.148], [4.664, 5.04, 22.162], [6.099, 1.54, 23.692], [3.246, 3.286, 21.679], [3.292, 1.542, 23.642], [1.642, 2.456, 16.905], [8.497, 3.294, 21.682], [4.46, 2.707, 17.647], [5.78, 10.292, 21.873], [3.227, 1.014, 16.256], [3.289, 3.107, 15.012], [7.556, 4.362, 15.78], [2.929, 8.129, 14.53], [4.492, 10.459, 17.879], [1.374, 5.161, 16.486], [6.441, 7.395, 18.715], [8.148, 1.17, 9.797], [6.224, 0.734, 16.236], [4.389, 6.766, 19.033], [9.032, 6.676, 15.414], [1.296, 7.888, 13.268], [4.317, 7.918, 17.032], [1.186, 3.575, 15.122], [10.407, 9.235, 14.48], [8.204, 0.661, 14.469], [4.958, 7.568, 13.549], [7.295, 1.678, 19.916], [1.134, 6.057, 13.868], [10.267, 0.708, 13.67], [2.624, 4.376, 11.777], [5.062, 4.258, 15.606], [9.192, 8.56, 19.975], [9.738, 8.397, 16.589], [7.806, 8.731, 16.464], [1.934, 10.457, 17.913]]}, "run_times": ["melt and quench of 2 cells with the learned potential PET-MAD, 64 runs (170 atoms): 2,748 to 5,863 s each on 4 vCPUs (AMD EPYC, Intel Xeon).", "r²SCAN relaxation in VASP, 128 runs (170 atoms): 1,240 to 6,112 s each on 16 vCPUs (AMD EPYC, Intel Xeon).", "HSE06 single point in VASP, 4 runs (170 atoms): 1,778 to 3,280 s each on 16 vCPUs (AMD EPYC)."]}